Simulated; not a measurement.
{"fragment": "Mo(NH2)(PF3)2", "formula": "MoP2H2NF6", "face": "β-Mo₂N(001)", "about": "Part of a network of reactions for the thermal atomic layer deposition of Mo2N on itself. The slab was cut from the crystal at rev-vdW-DF2's lattice (a = 4.244, c = 7.987 Å), and is 10.3 Å thick, with its lowest 67% of atoms held and Mo and N outermost. In rev-vdW-DF2 it had the lowest surface energy of 12 endings with the film's own formula, of 8 low-index faces that aren't polar, each in its smallest cell. In rev-vdW-DF2's tests of this slab with Cl, CO and an adatom, a finer k-mesh than the energies' moved an energy of adsorption by up to 0.03 eV (1.3%), a wider cell (where the site was the same) by 0.01 eV (0.4%), and more held layers by 0.01 eV (0.6%), where the percentages are of those energies' mean size. In rev-vdW-DF2 3.5% of the bulk crystal's phonon modes are imaginary, down to 125i cm⁻¹, so it may distort, though this slab didn't. By that functional's static energies this ending would take up more N wherever the film is stable, so a lone fragment here binds to a face that would probably be partly covered. Vibrations are taken on a rigid slab, so by the reduced mass the stretch of a bond to one of its N, other than H's, can be a quarter or more too low. The film is taken to be this form of the crystal, though it may grow in another, or be amorphous.", "method": "Plane-wave PAW DFT. rev-vdW-DF2 made the structures and vibrations, from starts that learned potentials proposed, and r²SCAN+rVV10, optB88-vdW and RPBE are single points on those structures. optB88-vdW is close kin to rev-vdW-DF2, so their agreement shows little, and RPBE has no dispersion, so it binds large fragments too weakly. A star marks what is adsorbed. Each fragment is alone in its cell on a clean face, where a film that grows is crowded and rough. Energies are electronic, with no zero-point energy unless they say so. The slab is Mo108N54, with its lowest 108 atoms held, in a cell of 1.62 nm² by 27.5 Å, with a dipole correction. Its k-mesh is 2×2 shifted for structures and 2×2 shifted for energies, which are extrapolated from a Gaussian smearing of 0.2 eV. Each energy had a search for lower electronic states. rev-vdW-DF2's also tested for a magnet, and the other methods have spin only where it found one. Free molecules and solids were relaxed in rev-vdW-DF2 too, in cells and meshes of their own, and each method has one cutoff for them and the slab. Atoms count as bonded within 1.22 times the sum of their covalent radii plus 0.1 Å, and hollows of different stacking aren't told apart. Wavenumbers are with the slab held still, so by the reduced mass the stretch of a bond to one of its atoms is too low, by up to about half where that atom is much the lighter.", "search": "The learned potential PET-MAD relaxed 112 starts, which were made by docking it at random sites. It then tried 96 changes to the lowest. Another learned potential relaxed 144 more starts. DFT relaxed 4 of the proposed structures.", "known_errors": ["Against 9 binding energies of H, O and small molecules on Ru, Rh and Ir, derived from measurements, the mean absolute error was 0.33 eV (29% of the mean size) in rev-vdW-DF2, 0.49 (43%) in r²SCAN+rVV10, 0.33 (29%) in optB88-vdW and 0.29 (25%) in RPBE. In rev-vdW-DF2, all of them were too strong. RPBE's error is mostly that of NH₃ and two alkanes, which it binds too weakly or not at all. In rev-vdW-DF2, 7 differences between them of over 0.2 eV (0.61 on average) were 25% off, and 100% had the right sign. So rev-vdW-DF2 missed our pass mark (0.2 eV and 25%, with differences under 50% off and 85% right in sign). Trends between faces are barely tested. No measured case had a halogen, a precursor or a large ligand, or was on Mo or a compound.", "In all 26 whole reactions that were checked against tabulated enthalpies (of metal halides, carbonyls and RuO₄), all four methods put the way from the gaseous precursor to the film too far uphill, by a mean 1.6 to 1.9 eV a molecule (47% to 57% of the mean size). Their spread doesn't show this error, and how it's shared among the steps is unknown.", "A random 75 early fragments were searched again, about three times as hard and from another seed. In rev-vdW-DF2 that found a state over 0.1 eV lower (3% of a mean formation energy) in 6 of them, by at most 0.8 eV. The larger ones among them had had about 50 to 65 starts on PET-MAD, where later ones have 112."], "first_starts_that_became_something_else_on_PET-MAD": {"Mo(NH2)(PF2)(PF3)* + F*": 19, "Mo(NH2)(PF)(PF3)* + 2 F*": 9, "Mo(NH2)(PF2)2* + 2 F*": 6, "Mo(NH2)(PF2)F(PF3)*": 5, "others": 21}, "formation_energy_eV": {"reaction": "Mo(solid) + 6 HF(g) + 2 PH3(g) + NH3(g) → Mo(NH2)(PF3)2* + 6.5 H2(g)", "rev-vdW-DF2": -5.67, "r²SCAN+rVV10": -6.49, "optB88-vdW": -6.16, "RPBE": -2.8, "range": "3.69 eV, 70% of their mean size (0.82 eV without RPBE)", "signs": "agree"}, "in_rev-vdW-DF2": {"bonded": "Mo to 3 Mo and 1 N; F to 1 Mo (×3); N to 1 Mo", "bonds_to_the_slab_Å": {"Mo1–N(s)": [2.17], "Mo1–Mo(s)": [2.36, 3.04, 3.09], "F5–Mo(s)": [2.34], "F8–Mo(s)": [2.35], "F9–Mo(s)": [2.38], "N10–Mo(s)": [2.17]}, "own_bonds_Å": {"Mo1–P3": 2.3, "F2–P3": 1.6, "P3–F4": 1.58, "P3–F5": 1.69, "Mo1–P7": 2.32, "F6–P7": 1.6, "P7–F8": 1.68, "P7–F9": 1.68, "Mo1–N10": 2.18}, "bader_charge_e": -0.75, "bader_charges_e": {"Mo1": 0.69, "F2": -0.79, "P3": 2.03, "F4": -0.79, "F5": -0.81, "F6": -0.79, "P7": 1.79, "F8": -0.8, "F9": -0.8, "N10": -1.19}, "work_function_eV": {"clean": 4.16, "with_it": 4.28}, "d_band_centre_of_the_bonded_atoms_when_clean_eV": -0.33, "largest_move_of_a_slab_atom_Å": 0.26, "wavenumbers_cm-1": "30 66 78 89 101 108 121 156 160 175 191 220 224 253 270 292 340 344 359 377 391 463 486 493 518 550 584 590 688 745 761 797 825 1512 3344 3427", "poses_and_their_eV_above_it_on_the_structures_mesh": [["Mo to 3 Mo and 1 N; F to 1 Mo (×3); N to 1 Mo", 0.0], ["Mo to 4 Mo; P to 1 Mo (×2); F to 1 Mo; N to 1 Mo", 0.02]], "structure_Å": "Mo1 0.00 0.00 1.72; F2 1.95 1.56 4.06; P3 0.94 1.78 2.84; F4 0.20 3.06 3.41; F5 2.08 2.73 2.04; F6 -2.30 1.18 3.85; P7 -1.98 1.06 2.29; F8 -2.13 2.72 2.04; F9 -3.63 0.90 1.98; N10 1.89 -1.05 1.98; H11 1.72 -2.00 2.35; H12 2.63 -0.65 2.56; Mo(s) 0.04 1.20 -0.31; N(s) 0.01 -1.29 -0.02; Mo(s) 2.21 -1.06 -0.16; Mo(s) -2.11 -1.02 -0.21; Mo(s) 2.23 3.18 -0.26; Mo(s) -2.14 3.18 -0.26; Mo(s) -4.18 1.06 -0.33"}, "doubts": ["Some of these results are doubtful; see the notes after them."], "notes_on_the_results": {"doubts": ["In DFT 2 of its 4 starts didn't stay whole, and the lowest of those became Mo(NH2)(PF2)(PF3)* + F*, so this minimum may be a high and short-lived one, whose energy is no guide to how strongly the face binds it."]}, "run_times": ["a search for a fragment's poses with the learned potential PET-MAD (174 atoms): 2,831 s on 16 vCPUs (Intel Xeon).", "relaxations with a learned potential, and not DFT (174 atoms): 21 s on one shared H100.", "rev-vdW-DF2 relaxation of a slab, 5 runs (162 to 174 atoms): 446 to 1,704 s each on 16 vCPUs (AMD EPYC, Intel Xeon).", "rev-vdW-DF2 single point on a slab, with a search for lower electronic states, 4 runs (162 to 174 atoms): 73 to 1,053 s each on 16 vCPUs (AMD EPYC, Intel Xeon).", "r²SCAN+rVV10 single point on a slab, with a search for lower electronic states, 2 runs (162 to 174 atoms): 229 to 380 s each on 16 vCPUs (AMD EPYC).", "optB88-vdW single point on a slab, with a search for lower electronic states, 2 runs (162 to 174 atoms): 88 to 190 s each on 16 vCPUs (Intel Xeon).", "RPBE single point on a slab, with a search for lower electronic states, 2 runs (162 to 174 atoms): 68 to 119 s each on 16 vCPUs (AMD EPYC, Intel Xeon).", "rev-vdW-DF2 force constants of an adsorbate by finite differences in the DFT code, 2 runs (174 atoms): 4,107 to 6,211 s each on 16 vCPUs (Intel Xeon)."]}